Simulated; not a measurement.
{"formula": "Ba3GeO4", "space_group": "Pmn2_1", "property": "lattice thermal conductivity", "of": {"temperature_K": 300}, "method": {"name": "harmonic phonons by finite displacements in r²SCAN", "program": "Our DFT code for the forces and phonopy 4.13 for the interpolation, with our own scripts for the force constants and sums", "known_error": "In our tests of r²SCAN, 11 of 136 crystals with a measured structure had an imaginary mode, and in 7 crystals whose lowest mode was at 20i to 73i cm⁻¹, VASP's lay within 9 cm⁻¹ of it."}, "notes": ["The remaining notes are on the crystal's structure and ground state.", "The gap in r²SCAN is typically 20 to 30% too narrow, by our tests."], "caution": "Some of these results are doubtful; see the notes after them.", "values": {"conductivity_W_per_m_K": null}, "structure": {"cell": {"a": 11.171, "b": 5.403, "c": 5.411}, "sites": [["Ba", "2a", 0, 0.2522, 0], ["Ba", "4b", 0.2497, 0.2504, 0.5035], ["Ge", "2a", 0, 0.7278, 0.5251], ["O", "2a", 0, 0.3963, 0.4919], ["O", "2a", 0, 0.7602, 0.8564], ["O", "4b", 0.2301, 0.2546, 0.0121]], "relaxed_in": "r²SCAN", "starting_structure": "a calculated one from the Alexandria database"}, "ground_state": {"method": "r²SCAN", "program": "our DFT code", "energy_above_hull_meV_per_atom": 127, "magnetic_order": "none"}, "notes_on_the_results": {"notes": ["No conductivity was calculated, since the Boltzmann equation needs every phonon to be real.", "There are imaginary modes at 8 of the 8 wavevectors that were calculated. The lowest calculated mode is 57i cm⁻¹ at Γ. It has 66% of its kinetic energy on Ge, 23% on O and 11% on Ba, and moves the atoms mostly along a. Ge moves furthest. So the crystal would distort at 0 K, unless zero-point motion prevents it. Heat can make such a structure stable, which harmonic phonons can't show."]}, "run_times": {"this_property": ["Our DFT code, r²SCAN single point (16 atoms, 64 k-points): 27 s on 4 vCPUs (AMD EPYC).", "Our DFT code, r²SCAN single point, 118 runs: from 7 s (16 atoms, 64 k-points) to 31 s (32 atoms, 32 k-points) on 16 vCPUs (AMD EPYC), summing to 36 min.", "Our DFT code, r²SCAN DFPT permittivity and Born charges with their ground state (16 atoms, 48 k-points, further k-points of its own for the field's response): 34 s on 16 vCPUs (AMD EPYC).", "phonopy, phonon spectrum and thermal properties from given force constants (16 atoms): 5 s on 4 vCPUs (Intel Xeon).", "phonopy, phonon density of states from given force constants (16 atoms): 2 s on 4 vCPUs (Intel Xeon).", "Together these used 9.7 vCPU-hours."]}}